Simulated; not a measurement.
{"formula": "Na3ZrF7", "space_group": "Cm", "property": "orbital make-up of the electronic states", "method": {"name": "r²SCAN, with Löwdin's projections of the states", "program": "our DFT code", "known_error": "In our tests on 61 crystals, our DFT code and VASP agreed within 0.05 eV on a centre and 1 point on a share nine times in ten, but another choice of orbitals often changes a share by 10 to 60% of itself, and typically moves a centre by 0.1 eV, or by 0.3 for an early metal's d and 0.7 for a metal's p."}, "notes": ["Our DFT code projects the states on free atoms' orbitals, made orthogonal by Löwdin's method, and our own script averages over energy, so counts and shares are approximate.", "A shell's centre is the mean energy of the middle 80% of its filled states, over all its element's atoms, and its marks are the means around their 10% and 90% points. Its count includes its share of the bonds, so a formally empty shell has one too.", "What a shell has below the lowest energy that is counted, as in the 2s bands of N, O and F, is left out, so its count can be short.", "Energies are from the valence-band top, and states are counted down to −12 eV. A shell may have gaps between its marks, so its centre is a mean and needn't be a level. Weight in a distant band can pull a mark far out, and the centre too.", "The shares of the highest filled and the lowest empty state are means over any states that are degenerate with them. Those within 0.3 eV can differ, since a flatter band nearby can outweigh that state.", "The rest of the states lies in shells that aren't named, such as most elements' outer s, or in no orbital, as between the atoms. Most metals' empty p shells aren't projected on, so their neighbours' counts and shares take in part of that weight.", "The remaining notes are on the crystal's structure and ground state.", "The gap of a halide in r²SCAN is typically 25 to 35% too narrow, by our tests."], "values": {"filled_shells": {"Zr 4d": {"electrons_per_atom": 1.5, "centre_eV": -2.7, "lower_mark_eV": -3.0, "upper_mark_eV": -2.1}, "F 2p": {"electrons_per_atom": 5.7, "centre_eV": -1.48, "lower_mark_eV": -2.8, "upper_mark_eV": -0.4}}, "shares_within_0.3_eV_of_the_valence_band_top_percent": {"F 2p": 99}, "shares_within_0.3_eV_of_the_conduction_band_bottom_percent": {"Zr 4d": 82, "F 2p": 14, "the rest": 4}, "shares_of_the_highest_filled_state_percent": {"F 2p": 100}, "shares_of_the_lowest_empty_state_percent": {"Zr 4d": 73, "F 2p": 12, "the rest": 16}}, "structure": {"cell": {"a": 7.588, "b": 7.715, "c": 6.219, "beta": 124.17}, "sites": [["Na", "2a", 0, 0, 0], ["Na", "4b", 0.023, 0.2696, 0.5594], ["Zr", "2a", 0.4685, 0, 0.0207], ["F", "2a", 0.1378, 0, 0.7585], ["F", "2a", 0.3602, 0, 0.2634], ["F", "2a", 0.6623, 0, 0.8849], ["F", "4b", 0.1718, 0.324, 0.2991], ["F", "4b", 0.3905, 0.2318, 0.8189]], "relaxed_in": "r²SCAN", "starting_structure": "a calculated one from the Materials Project"}, "ground_state": {"method": "r²SCAN", "program": "our DFT code", "energy_above_hull_meV_per_atom": 15, "magnetic_order": "none"}, "run_times": {"this_property": ["Our DFT code, r²SCAN single point with density of states (11 atoms, 5×5×5 k-mesh, 1,584-point k-mesh for the density of states): 49 s on 16 vCPUs (Intel Xeon)."]}}